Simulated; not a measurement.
{"fragment": "HF", "formula": "HF", "face": "Mo(321)", "about": "Part of a network of reactions for the thermal atomic layer deposition of Mo on itself. The slab was cut from the crystal at rev-vdW-DF2's lattice (a = 3.149 Å), and is 8.2 Å thick, with its lowest 45% of atoms held. It has narrow (110) terraces, between close-packed steps. In rev-vdW-DF2's tests of this slab with Cl, CO and an adatom, a finer k-mesh than the energies' moved an energy of adsorption by up to 0.02 eV (0.9%), a wider cell (where the site was the same) by 0.010 eV (0.5%), and more held layers by 0.007 eV (0.4%), where the percentages are of those energies' mean size.", "method": "Plane-wave PAW DFT. rev-vdW-DF2 made the structures and vibrations, from starts that learned potentials proposed, and r²SCAN+rVV10, optB88-vdW and RPBE are single points on those structures. optB88-vdW is close kin to rev-vdW-DF2, so their agreement shows little, and RPBE has no dispersion, so it binds large fragments too weakly. A star marks what is adsorbed. Each fragment is alone in its cell on a clean face, where a film that grows is crowded and rough. Energies are electronic, with no zero-point energy unless they say so. The slab is Mo66, with its lowest 30 atoms held, in a cell of 1.11 nm² by 25 Å, with a dipole correction. Its k-mesh is 2×2 shifted for structures and 3×3 for energies, which are extrapolated from a Gaussian smearing of 0.2 eV. Each energy had a search for lower electronic states. rev-vdW-DF2's also tested for a magnet, and the other methods have spin only where it found one. Free molecules and solids were relaxed in rev-vdW-DF2 too, in cells and meshes of their own, and each method has one cutoff for them and the slab. Atoms count as bonded within 1.22 times the sum of their covalent radii plus 0.1 Å, and hollows of different stacking aren't told apart. Wavenumbers are with the slab held still, so by the reduced mass the stretch of a bond to one of its atoms is too low, by up to about half where that atom is much the lighter.", "search": "The learned potential PET-MAD relaxed 32 starts, which were made by docking it at random sites. It then tried 16 changes to the lowest. Another learned potential relaxed 48 more starts. DFT relaxed 3 of the proposed structures.", "known_errors": ["Against 9 binding energies of H, O and small molecules on Ru, Rh and Ir, derived from measurements, the mean absolute error was 0.33 eV (29% of the mean size) in rev-vdW-DF2, 0.49 (43%) in r²SCAN+rVV10, 0.33 (29%) in optB88-vdW and 0.29 (25%) in RPBE. In rev-vdW-DF2, all of them were too strong. RPBE's error is mostly that of NH₃ and two alkanes, which it binds too weakly or not at all. In rev-vdW-DF2, 7 differences between them of over 0.2 eV (0.61 on average) were 25% off, and 100% had the right sign. So rev-vdW-DF2 missed our pass mark (0.2 eV and 25%, with differences under 50% off and 85% right in sign). Trends between faces are barely tested. No measured case had a halogen, a precursor or a large ligand, or was on Mo or a compound.", "A random 75 early fragments were searched again, about three times as hard and from another seed. In rev-vdW-DF2 that found a state over 0.1 eV lower (3% of a mean formation energy) in 6 of them, by at most 0.8 eV. The larger ones among them had had about 50 to 65 starts on PET-MAD, where later ones have 112."], "first_starts_that_became_something_else_on_PET-MAD": {"F* + H*": 5}, "adsorption_energy_eV": {"reaction": "HF(g) → HF*", "rev-vdW-DF2": -0.55, "r²SCAN+rVV10": -0.67, "optB88-vdW": -0.55, "RPBE": -0.27, "range": "0.40 eV, 78% of their mean size (0.12 eV without RPBE)", "signs": "agree"}, "desorption": {"about": "Whole, by detailed balance with an ideal gas, assuming that every collision sticks with no barrier, on 15 sites a nm². It may react sooner. The adsorbate's atoms vibrate harmonically on a rigid slab, with imaginary modes and those under 50 cm⁻¹ raised to that, which understates the entropy of what is loosely bound.", "°C": [200, 300, 400], "rev-vdW-DF2_zero_point_change_on_adsorbing_eV": 0.01, "free_energy_of_adsorption_at_10_Pa_eV": {"rev-vdW-DF2": [0.43, 0.63, 0.84], "r²SCAN+rVV10": [0.32, 0.52, 0.72], "optB88-vdW": [0.43, 0.64, 0.84], "RPBE": [0.71, 0.92, 1.12]}, "log10_rate_constant_per_s": {"rev-vdW-DF2": [8.8, 9.8, 10.5], "r²SCAN+rVV10": [7.6, 8.8, 9.6], "optB88-vdW": [8.8, 9.8, 10.5], "RPBE": [11.8, 12.3, 12.6], "range": [4.2, 3.5, 3.0], "range_without_RPBE": [1.2, 1.0, 0.9]}}, "in_rev-vdW-DF2": {"bonded": "F to 1 Mo", "bonds_to_the_slab_Å": {"F1–Mo(s)": [2.39]}, "own_bonds_Å": {"F1–H2": 0.99}, "bader_charge_e": -0.16, "bader_charges_e": {"F1": -0.76, "H2": 0.6}, "work_function_eV": {"clean": 4.45, "with_it": 4.54}, "d_band_centre_of_the_bonded_atoms_when_clean_eV": -0.15, "largest_move_of_a_slab_atom_Å": 0.07, "wavenumbers_cm-1": "69 105 175 372 620 2805", "poses_and_their_eV_above_it_on_the_structures_mesh": [["F to 1 Mo", 0.0], ["F to 1 Mo", 0.16]], "structure_Å": "F1 0.00 0.00 1.82; H2 0.31 0.63 1.13; Mo(s) -0.63 -1.46 0.04"}, "run_times": ["a search for a fragment's poses with the learned potential PET-MAD (68 atoms): 65 s on 16 vCPUs (AMD EPYC).", "relaxations with a learned potential, and not DFT (68 atoms): 10 s on one shared H100.", "rev-vdW-DF2 relaxation of a slab, 4 runs (66 to 68 atoms): 29 to 175 s each on 16 vCPUs (AMD EPYC, Intel Xeon).", "rev-vdW-DF2 single point on a slab, with a search for lower electronic states, 3 runs (66 to 68 atoms): 16 to 300 s each on 16 vCPUs (AMD EPYC).", "r²SCAN+rVV10 single point on a slab, with a search for lower electronic states, 2 runs (66 to 68 atoms): 117 to 151 s each on 16 vCPUs (AMD EPYC).", "optB88-vdW single point on a slab, with a search for lower electronic states, 2 runs (66 to 68 atoms): 36 to 53 s each on 16 vCPUs (AMD EPYC).", "RPBE single point on a slab, with a search for lower electronic states, 2 runs (66 to 68 atoms): 34 to 38 s each on 16 vCPUs (AMD EPYC).", "rev-vdW-DF2 force constants of an adsorbate by finite differences in the DFT code (68 atoms): 152 s on 16 vCPUs (AMD EPYC)."]}